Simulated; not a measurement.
{"formula": "RhPd2PtSn2", "space_group": "Pmc2_1", "property": "Mössbauer parameters", "of": {"nucleus": "119Sn"}, "method": {"name": "r²SCAN", "program": "dft", "known_error": "In our tests its isomer shifts missed 27 measured ones by 0.12 mm/s on average, and its splittings were typically a quarter off, and too large for tin(II)."}, "notes": ["The parameters are for atoms at rest. Velocities are for the γ ray of 23.87 keV. The splitting has the sign of eQVzz, for the excited level's tabulated quadrupole moment Q of −132 mb (Stone, IAEA, INDC(NDS)-0833, 2021). A site's number counts its element's sites in the structure's order.", "The isomer shift is against CaSnO₃ or SnO₂, from the density at the nucleus by a straight line that is fitted to the measured shifts of 27 sites. How well it ranks similar crystals hasn't been tested.", "Spin–orbit coupling is left out, which can move the gradients at and beside Pt and Sn. In our tests it moved some heavy elements' by next to nothing, and Bi's in Bi₂Se₃ by over half."], "values": {"sites": {"Sn1": {"isomer_shift_mm_per_s": 1.45, "quadrupole_splitting_mm_per_s": -0.94, "Vzz_1e21_V_per_m2": 11.1, "asymmetry": 0.38, "Vzz_axis": "at 80° to its shortest bond (to Pt)"}, "Sn2": {"isomer_shift_mm_per_s": 1.43, "quadrupole_splitting_mm_per_s": -0.97, "Vzz_1e21_V_per_m2": 11.7, "asymmetry": 0.06, "Vzz_axis": "at 62° to its shortest bond (to Pt)"}}, "mean_isomer_shift_mm_per_s": 1.44}, "structure": {"cell": {"a": 4.203, "b": 8.221, "c": 5.779}, "sites": [["Rh", "2a", 0, 0.0437, 0], ["Pd", "2a", 0, 0.3164, 0.3943], ["Pd", "2b", 0.5, 0.4608, 0.1172], ["Pt", "2b", 0.5, 0.1833, 0.7086], ["Sn", "2a", 0, 0.3553, 0.8588], ["Sn", "2b", 0.5, 0.137, 0.2523]], "relaxed_in": "r²SCAN", "starting_structure": "a calculated one from the Alexandria database"}, "ground_state": {"method": "r²SCAN", "program": "dft", "energy_above_hull_meV_per_atom": 17, "magnetic_order": "none"}, "notes_on_the_results": {"notes": ["By Löwdin's projections, Sn1's valence shell holds 1.34 s and 2.70 p electrons, of which the p orbital along the axis of Vzz holds 0.82 electrons, and the two across it 0.94 each on average; Sn2's valence shell holds 1.33 s and 2.65 p electrons, of which the p orbital along the axis of Vzz holds 0.81 electrons, and the two across it 0.92 each on average. These counts move charge from anions to cations, so they compare only between sites with like neighbours, and to about 0.03 electron. In our tests an imbalance of under 0.2 electron followed the gradient poorly. In a few test crystals an s electron was worth about +3.6 mm/s of shift, and a p electron −0.4."]}, "run_times": {"this_property": ["r²SCAN single point with electric field gradients (12 atoms, 972 k-points): 35 s on 16 vCPUs (AMD EPYC).", "r²SCAN single point with electric field gradients (12 atoms, 420 k-points): 57 s on 4 vCPUs (AMD EPYC).", "r²SCAN single point (12 atoms, 420 k-points): 88 s on 4 vCPUs (AMD EPYC).", "Together these used 19 vCPU-minutes."]}}